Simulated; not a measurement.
{"material": "amorphous La₂O₃", "defect": "Ge in place of La", "method": "These results are calculated by density functional theory, in the hybrid HSE06 unless a key names another functional. The film is modelled by 6 periodic cells, with no surface, which were chosen from 9 for a low energy and a wide gap. First the learned potential PET-MAD-S 1.6 quenched them from the melt at about 400 K/ps, with springs to keep hot anions from pairing. r²SCAN then aged each by keeping whichever of over 100 local disturbances lowered it, and r²SCAN+rVV10 relaxed it to zero stress. Plain r²SCAN then relaxed its atoms once more. Each site is a random La atom of a cell. The film only relaxes about the defect, and isn't melted or annealed with it, so an impurity that was there during growth may be bonded otherwise. Our plane-wave PAW DFT code relaxed each charge at fixed volume and spin, first in r²SCAN (500 eV) from distorted starts and from the neighbouring charges' structures, and then in HSE06 (450 eV) from the best of those, at Γ. Spin–orbit coupling and zero-point motion are left out. Charged cells have Kumagai and Oba's correction, and vertical levels that of Gake et al., both in our own code, with the film's dielectric constants from perturbation theory in r²SCAN, at Γ in one to three of its cells.", "known_error": "In our tests, mostly on vacancies, H and main-group guests in oxides and nitrides, a site's thermodynamic level in HSE06 moved by 0.05 eV in VASP at the same structures (root mean square), by 0.2 in a cell four times as large, and by 0.2 with 60% more starts, which moved a mean of six sites by 0.1. Most hardly moved, and a few by 1 eV or more. Those starts moved HSE06's vertical levels by 0.4 eV, and formation energies in both HSE06 and r²SCAN by 0.2, apart from two sites in Si₃N₄. Where we compared them, HSE06's gaps of such cells lay from about 1.5 eV under measured ones (SiO₂ and AlN) to about 1 over (Nb₂O₅), so whether a level near an edge is in a real film's gap isn't settled.", "check_against_measurements": "In HSE06, eleven vertical levels in amorphous oxides were 0.9 eV from measured absorption, photoemission and detrapping energies (root mean square), which misses our bar of 0.6, though an absorption also has the attraction that these leave out. The error in a change was 1.2 eV, against 2.1 for predicting none. HSE06's thermodynamic levels in two silicate glasses failed against redox potentials in melts: under 80% of pairs were in order, and changes were worse than predicting none. A melt compensates each charge and these cells don't, and the errors follow the defect's charge, by about 1 eV for each unit.", "definitions": "A level is the Fermi level at which two relaxed charges are equal in energy, whatever barrier lies between them. A vertical level keeps the atoms of its first charge, and has no attraction between electron and hole. Each method's edges are its own highest filled and lowest empty levels of the same cell with nothing added. They can be tail states, and they and the film's own traps can lie on the miscoordinated atoms that a fast quench leaves. U is the level at which a charge gains an electron less that at which it loses one. It is given only at sites where every carrier is on or beside the defect, and the spin on the Ge changes in both steps with no bond between anions made or broken, so its mean needn't be the difference of the mean levels. A carrier counts as spread if under about half of it lies in a sphere of 15 atoms' volume. So small a cell can't hold a shallow, hydrogen-like state. A state with no unpaired electron is spin-restricted. Each method has its own state of each charge, which is the lowest that it found, except that one with a spread carrier has to be 0.7 eV lower to count, and one with a carrier trapped elsewhere 0.5 eV. Charges that weren't tried can be lower, as the film itself can trap further carriers. A bond is any contact within 0.45 Å of the covalent radii's sum that no third atom bridges at over 80°. Formation energies have the Fermi level at the method's own valence edge, and exchange atoms with Ge and double hcp La. They leave out what the glass itself gained, where undoing the defect shows a gain. If the Ge held all the change, its formal valence would be the charge plus 3. An atom's spin or share is that in its Voronoi cell.", "charges_tried": ["+1", "0", "−1"], "site": "3 of 6", "place_angstrom": [1.84, 11.6, 1.88], "bonds_of_the_La_that_was_there_in_r2scan": "O at 2.39, O at 2.41, O at 2.43, O at 2.46, O at 2.50, O at 2.53 Å", "the_host_cells_atoms_by_number_of_bonds_in_r2scan": {"La": {"5": 4, "6": 26, "7": 11, "8": 1}, "O": {"3": 3, "4": 49, "5": 10, "6": 1}}, "structure_before_relaxing_made_from_the_r2scan_host": {"lattice_angstrom": [[12.016, 0.162, -0.108], [0.164, 12.496, -0.089], [-0.107, -0.09, 12.37]], "positions_angstrom": {"La1": [8.09, 1.04, 2.44], "La2": [10.42, 8.41, 5.29], "La3": [-0.1, 2.39, 2.33], "La4": [3.98, 11.62, 10.92], "La5": [6.99, 3.82, 8.95], "La6": [6.84, 1.63, 11.67], "La7": [10.46, 0.33, 5.22], "La8": [6.87, 6.96, 11.58], "La9": [8.24, 8.17, 2.29], "La10": [6.95, 2.65, 5.37], "La11": [9.88, 7.03, 9.17], "La12": [1.73, 8.96, 7.64], "La13": [0.61, 5.46, 6.5], "La14": [4.09, 5.59, 7.23], "La15": [5.44, 10.59, 2.0], "La16": [4.31, 4.54, 11.42], "La17": [10.5, 10.83, 1.85], "La18": [5.06, 8.24, 4.88], "La19": [2.74, 5.06, 3.24], "La20": [1.53, 2.1, 5.25], "La21": [10.28, 0.56, 11.14], "La22": [1.36, 2.12, 11.33], "La23": [0.82, 9.83, 11.17], "La24": [10.09, 4.97, 3.71], "La25": [1.81, 8.53, 3.94], "La26": [10.39, 3.1, 8.25], "La27": [7.29, 0.26, 8.06], "La28": [10.23, 10.38, 8.37], "La29": [7.69, 10.49, 11.68], "La30": [0.91, -0.04, 8.38], "La31": [6.61, 9.13, 8.41], "La32": [4.17, 1.62, 1.96], "La33": [3.94, 2.12, 8.11], "La34": [3.46, 7.8, 0.71], "La35": [6.62, 4.45, 1.97], "La36": [7.77, 6.21, 6.21], "La37": [7.89, 10.69, 4.97], "La38": [4.38, 11.75, 5.57], "La39": [9.56, 4.2, 12.11], "La40": [11.58, 7.22, 1.03], "La41": [1.01, 6.06, 10.17], "O42": [9.82, 9.05, 0.65], "O43": [1.26, 7.61, 11.94], "O44": [11.86, 8.51, 9.18], "O45": [8.92, 2.59, 10.29], "O46": [5.72, 7.41, 7.06], "O47": [6.34, 10.86, 6.94], "O48": [0.58, 9.56, 2.28], "O49": [10.22, 6.06, 5.81], "O50": [6.15, 2.35, 3.12], "O51": [3.91, 8.79, 2.81], "O52": [0.32, 0.38, 3.64], "O53": [2.62, 3.73, 6.58], "O54": [11.26, 2.4, 12.38], "O55": [11.62, 11.53, 9.78], "O56": [3.37, 6.47, 4.98], "O57": [8.02, 0.51, 4.67], "O58": [4.53, 4.22, 9.1], "O59": [2.13, 6.62, 8.14], "O60": [2.72, 0.95, 9.76], "O61": [5.93, 1.59, 9.54], "O62": [8.09, 8.43, 10.17], "O63": [5.25, 2.86, 0.33], "O64": [6.81, 4.64, 11.18], "O65": [5.87, 10.48, 10.16], "O66": [5.72, 10.38, 4.26], "O67": [11.59, 5.16, 8.44], "O68": [8.32, 2.35, 7.31], "O69": [7.88, 10.73, 2.4], "O70": [11.08, 4.86, 1.6], "O71": [0.34, 4.13, 4.52], "O72": [11.8, 1.82, 9.55], "O73": [8.12, 6.11, 1.14], "O74": [1.67, 6.81, 2.33], "O75": [3.26, 9.58, 5.79], "O76": [7.74, 4.77, 4.2], "O77": [6.17, 4.46, 6.73], "O78": [0.59, 7.74, 5.82], "O79": [8.89, 12.37, 12.69], "O80": [10.71, 6.13, 11.22], "O81": [5.46, 1.21, 6.56], "O82": [3.86, 12.18, 3.16], "O83": [8.54, 5.4, 8.36], "O84": [1.99, 4.29, 11.29], "O85": [2.57, 0.61, 6.73], "O86": [9.27, 11.73, 6.82], "O87": [14.35, 10.63, 9.37], "O88": [2.57, 0.74, 0.43], "O89": [5.75, -0.14, 0.42], "O90": [3.02, 10.16, 12.54], "O91": [4.43, 5.47, 1.65], "O92": [7.6, 8.12, 4.58], "O93": [12.02, 11.83, 0.25], "O94": [8.65, 11.66, 9.81], "O95": [4.6, 6.82, 11.29], "O96": [10.21, 10.54, 4.2], "O97": [9.96, 2.22, 3.42], "O98": [6.44, 8.77, 0.72], "O99": [10.35, 7.37, 3.17], "O100": [0.09, 10.6, 7.09], "O101": [2.34, 2.74, 2.95], "O102": [8.15, 2.97, 0.99], "O103": [11.69, 1.76, 6.62], "O104": [8.92, 8.48, 7.31], "Ge105": [1.84, 11.6, 1.88]}}, "gap_in_hse06_ev": 4.67, "gap_in_r2scan_ev": 3.67, "levels": [{"charges": "+1/0", "above_valence_edge_in_hse06_ev": 4.2, "below_conduction_edge_in_hse06_ev": 0.46, "above_valence_edge_in_r2scan_ev": 3.22}, {"charges": "0/−1", "above_valence_edge_in_hse06_ev": 2.17, "below_conduction_edge_in_hse06_ev": 2.49, "above_valence_edge_in_r2scan_ev": 1.46}, {"charges": "+1/−1", "above_valence_edge_in_hse06_ev": 3.19, "below_conduction_edge_in_hse06_ev": 1.48, "above_valence_edge_in_r2scan_ev": 2.34}], "vertical_levels": [{"from_charge": "0", "to_charge": "+1", "above_valence_edge_in_hse06_ev": 0.71, "below_conduction_edge_in_hse06_ev": 3.95}, {"from_charge": "0", "to_charge": "−1", "above_valence_edge_in_hse06_ev": 3.58, "below_conduction_edge_in_hse06_ev": 1.08}, {"from_charge": "−1", "to_charge": "0", "above_valence_edge_in_hse06_ev": 0.92, "below_conduction_edge_in_hse06_ev": 3.74}], "u_by_charge_in_hse06_ev": {"0": -2.03}, "states_in_hse06": [{"charge": "+1", "unpaired_electrons": 0, "lowest_of_the_charges_tried_at_fermi_levels": "below 3.19 eV", "formation_energy_in_r2scan_ev": 1.71, "correction_included_in_hse06_ev": -0.11, "bonds_of_the_added_Ge": "O at 1.74, O at 1.77, O at 1.77, O at 1.77 Å", "unpaired_electrons_tried_in_either_method": [0], "starts": {"HSE06": 1, "r²SCAN": 13}, "largest_force_ev_per_angstrom": 0.024, "relaxed_positions_of_atoms_that_moved_over_0.15_angstrom": {"La2": [10.24, 8.53, 5.29], "La4": [4.24, 11.42, 10.55], "La7": [10.24, 0.11, 5.57], "La9": [8.28, 8.35, 2.22], "La10": [6.67, 2.51, 5.46], "La12": [1.61, 9.0, 7.5], "La13": [0.58, 5.6, 6.41], "La15": [5.25, 10.69, 1.67], "La16": [4.34, 4.39, 11.56], "La17": [10.72, 11.15, 1.97], "La20": [1.58, 2.26, 5.46], "La21": [10.28, 0.72, 11.17], "La22": [1.39, 2.17, 11.59], "La23": [1.13, 9.73, 11.05], "La24": [10.11, 5.21, 3.62], "La27": [7.18, 0.2, 8.28], "La28": [10.22, 10.37, 8.57], "La29": [7.94, 10.46, 11.72], "La30": [0.85, 0.03, 8.53], "La31": [6.85, 9.09, 8.04], "La32": [4.06, 1.71, 2.46], "La33": [3.85, 2.12, 8.37], "La36": [7.77, 6.03, 6.21], "La37": [7.51, 10.9, 4.7], "La38": [4.14, 11.76, 5.67], "La40": [11.56, 7.17, 0.89], "La41": [1.08, 5.99, 10.05], "O42": [10.0, 9.31, 0.73], "O46": [5.77, 7.28, 6.98], "O47": [5.83, 10.19, 6.15], "O48": [1.13, 10.43, 2.41], "O50": [6.3, 2.34, 3.16], "O51": [4.11, 8.85, 2.78], "O52": [1.67, 0.6, 3.52], "O53": [2.38, 3.8, 6.98], "O54": [11.21, 2.6, 12.35], "O55": [11.69, 11.51, 10.06], "O57": [8.06, 0.65, 4.81], "O59": [2.11, 6.74, 8.02], "O60": [2.73, 0.87, 10.04], "O61": [5.87, 1.63, 9.71], "O63": [5.21, 2.66, 0.54], "O64": [6.81, 4.5, 11.32], "O65": [6.0, 10.83, 9.25], "O66": [5.24, 11.97, 3.68], "O68": [8.26, 2.22, 7.45], "O69": [7.65, 10.8, 2.36], "O74": [1.65, 6.97, 2.23], "O75": [3.05, 9.59, 5.62], "O78": [0.47, 7.91, 5.69], "O79": [9.13, 12.27, 12.81], "O81": [5.38, 1.0, 6.84], "O82": [3.32, 12.21, 1.25], "O84": [2.09, 4.17, 10.94], "O85": [2.5, 0.68, 6.95], "O86": [8.75, 11.25, 6.89], "O87": [14.36, 10.62, 9.11], "O88": [2.05, 2.87, 1.52], "O89": [6.01, -0.51, -0.1], "O90": [3.35, 9.77, 11.98], "O92": [7.53, 8.3, 4.48], "O93": [12.51, 12.75, 0.79], "O94": [8.8, 11.8, 9.9], "O95": [4.63, 6.65, 11.35], "O96": [10.05, 10.58, 4.13], "O97": [10.4, 0.93, 3.22], "O98": [6.61, 8.86, 0.51], "O100": [-0.21, 10.84, 7.14], "O101": [3.46, 3.03, 4.21], "O102": [8.29, 2.92, 1.17], "O103": [11.54, 1.71, 6.71], "O104": [9.02, 8.32, 7.36], "Ge105": [1.76, 12.03, 2.01]}}, {"charge": "0", "unpaired_electrons": 1, "carriers": "on or beside the defect", "formation_energy_in_r2scan_ev": 4.93, "bonds_of_the_added_Ge": "O at 1.77, O at 1.78, O at 1.80 Å", "atoms_with_most_spin": [{"atom": "Ge105", "spin": 0.46}, {"atom": "O52", "spin": 0.15, "from_the_added_atom_angstrom": 1.8, "bonds": "Ge at 1.80, La at 2.55, La at 2.79, La at 2.81 Å"}, {"atom": "O82", "spin": 0.12, "from_the_added_atom_angstrom": 1.8, "bonds": "Ge at 1.77, La at 2.44, La at 2.57 Å"}], "unpaired_electrons_tried_in_either_method": [1], "starts": {"HSE06": 1, "r²SCAN": 27}, "largest_force_ev_per_angstrom": 0.032, "relaxed_positions_of_atoms_that_moved_over_0.15_angstrom": {"La1": [8.23, 0.99, 2.53], "La2": [10.21, 8.54, 5.27], "La4": [4.22, 11.4, 10.54], "La6": [6.81, 1.59, 11.81], "La7": [10.21, 0.13, 5.59], "La9": [8.16, 8.31, 2.21], "La10": [6.65, 2.51, 5.46], "La12": [1.58, 9.01, 7.47], "La13": [0.57, 5.63, 6.4], "La15": [5.19, 10.71, 1.63], "La16": [4.36, 4.37, 11.55], "La17": [10.69, 11.0, 1.9], "La18": [4.9, 8.26, 4.95], "La20": [1.59, 2.28, 5.51], "La21": [10.27, 0.72, 11.18], "La22": [1.44, 2.12, 11.64], "La23": [1.12, 9.7, 11.13], "La24": [10.1, 5.22, 3.61], "La25": [1.73, 8.69, 3.66], "La27": [7.16, 0.18, 8.26], "La28": [10.21, 10.35, 8.6], "La29": [7.88, 10.44, 11.69], "La30": [0.85, 0.01, 8.57], "La31": [6.87, 9.11, 7.98], "La32": [4.1, 1.72, 2.49], "La33": [3.84, 2.12, 8.39], "La34": [3.55, 7.69, 0.67], "La36": [7.75, 6.05, 6.19], "La37": [7.46, 10.9, 4.68], "La38": [4.07, 11.79, 5.62], "La41": [1.08, 5.95, 10.05], "O42": [9.68, 9.29, 0.64], "O43": [1.36, 7.48, 11.81], "O47": [5.75, 10.23, 6.12], "O48": [0.44, 9.41, 1.84], "O50": [6.36, 2.33, 3.16], "O51": [4.03, 8.88, 2.77], "O52": [1.77, 0.64, 3.56], "O53": [2.39, 3.8, 7.03], "O55": [11.68, 11.48, 10.12], "O57": [8.03, 0.63, 4.84], "O59": [2.09, 6.75, 8.01], "O60": [2.74, 0.85, 10.04], "O61": [5.89, 1.62, 9.72], "O63": [5.25, 2.68, 0.56], "O64": [6.81, 4.5, 11.3], "O65": [6.0, 10.82, 9.24], "O66": [5.14, 12.03, 3.62], "O68": [8.27, 2.2, 7.45], "O69": [7.53, 10.76, 2.37], "O75": [2.96, 9.64, 5.57], "O78": [0.46, 7.93, 5.63], "O79": [9.07, 12.28, 12.8], "O81": [5.36, 1.01, 6.83], "O82": [3.33, 12.4, 1.09], "O84": [2.1, 4.11, 10.92], "O85": [2.48, 0.67, 6.99], "O86": [8.68, 11.17, 6.91], "O87": [14.33, 10.6, 9.14], "O88": [2.09, 2.9, 1.56], "O89": [5.97, -0.51, -0.12], "O90": [3.35, 9.79, 12.02], "O92": [7.48, 8.32, 4.52], "O93": [12.5, 12.61, 0.95], "O94": [8.8, 11.82, 9.89], "O95": [4.63, 6.63, 11.31], "O96": [10.02, 10.62, 4.13], "O97": [10.42, 1.05, 3.33], "O98": [6.48, 8.81, 0.5], "O99": [10.26, 7.48, 3.09], "O100": [-0.24, 10.84, 7.16], "O101": [3.53, 3.01, 4.28], "O102": [8.33, 2.92, 1.16], "O103": [11.54, 1.71, 6.74], "O104": [9.04, 8.29, 7.35], "Ge105": [1.89, 12.02, 2.06]}}, {"charge": "−1", "unpaired_electrons": 0, "carriers": "on or beside the defect", "lowest_of_the_charges_tried_at_fermi_levels": "above 3.19 eV", "formation_energy_in_r2scan_ev": 6.4, "correction_included_in_hse06_ev": 0.21, "bonds_of_the_added_Ge": "O at 1.84, O at 1.86, O at 1.88, La at 3.36 Å", "unpaired_electrons_tried_in_either_method": [0, 2], "starts": {"HSE06": 1, "r²SCAN": 45}, "largest_force_ev_per_angstrom": 0.013, "relaxed_positions_of_atoms_that_moved_over_0.15_angstrom": {"La1": [8.23, 1.0, 2.56], "La2": [10.18, 8.57, 5.24], "La4": [4.2, 11.37, 10.53], "La6": [6.79, 1.58, 11.84], "La7": [10.18, 0.15, 5.6], "La9": [8.13, 8.32, 2.2], "La10": [6.56, 2.5, 5.45], "La12": [1.55, 9.01, 7.47], "La13": [0.56, 5.68, 6.36], "La15": [5.1, 10.76, 1.66], "La16": [4.35, 4.37, 11.56], "La17": [10.74, 10.99, 1.84], "La18": [4.86, 8.26, 4.96], "La20": [1.6, 2.32, 5.55], "La21": [10.25, 0.72, 11.2], "La22": [1.45, 2.08, 11.7], "La23": [1.11, 9.65, 11.19], "La24": [10.1, 5.23, 3.59], "La25": [1.7, 8.81, 3.57], "La27": [7.15, 0.18, 8.26], "La28": [10.2, 10.34, 8.63], "La29": [7.83, 10.44, 11.7], "La30": [0.83, 0.0, 8.6], "La31": [6.89, 9.11, 7.97], "La32": [4.03, 1.75, 2.51], "La33": [3.81, 2.12, 8.45], "La34": [3.6, 7.68, 0.66], "La36": [7.76, 6.05, 6.19], "La37": [7.4, 10.91, 4.67], "La38": [4.03, 11.78, 5.65], "La41": [1.11, 5.89, 10.02], "O42": [9.58, 9.32, 0.63], "O43": [1.41, 7.4, 11.77], "O47": [5.72, 10.23, 6.15], "O48": [0.39, 9.32, 1.56], "O49": [10.23, 6.16, 5.69], "O50": [6.36, 2.32, 3.16], "O52": [1.76, 0.89, 3.6], "O53": [2.41, 3.8, 7.11], "O55": [11.67, 11.46, 10.18], "O57": [7.99, 0.63, 4.87], "O59": [2.08, 6.76, 8.0], "O60": [2.72, 0.82, 10.08], "O61": [5.88, 1.62, 9.74], "O63": [5.24, 2.69, 0.56], "O64": [6.8, 4.49, 11.3], "O65": [6.01, 10.79, 9.27], "O66": [5.14, 12.03, 3.7], "O67": [11.57, 5.24, 8.3], "O68": [8.27, 2.17, 7.47], "O69": [7.45, 10.74, 2.38], "O72": [11.82, 1.84, 9.7], "O75": [2.94, 9.63, 5.57], "O78": [0.44, 7.98, 5.58], "O79": [9.05, 12.28, 12.82], "O81": [5.32, 1.02, 6.87], "O82": [3.27, 12.41, 1.24], "O84": [2.13, 4.02, 10.85], "O85": [2.46, 0.68, 7.03], "O86": [8.65, 11.13, 6.92], "O87": [14.32, 10.58, 9.14], "O88": [2.14, 3.02, 1.55], "O89": [5.92, -0.51, -0.11], "O90": [3.33, 9.79, 12.04], "O92": [7.5, 8.34, 4.54], "O93": [12.49, 12.66, 1.12], "O94": [8.78, 11.82, 9.9], "O95": [4.64, 6.62, 11.29], "O96": [10.05, 10.66, 4.09], "O97": [10.37, 1.17, 3.41], "O98": [6.42, 8.78, 0.49], "O99": [10.26, 7.5, 3.07], "O100": [-0.26, 10.84, 7.19], "O101": [3.59, 3.1, 4.33], "O102": [8.31, 2.91, 1.16], "O103": [11.52, 1.71, 6.76], "O104": [9.05, 8.28, 7.35], "Ge105": [1.86, 11.93, 2.32]}}]}